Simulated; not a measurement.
{"formula": "Pa2AmO7", "space_group": "R-3m", "property": "effective masses", "method": {"name": "r²SCAN without spin–orbit coupling or phonons, as the bare bands' conductivity masses, averaged over each edge's carriers at 300 K", "program": "The DFT code and BoltzTraP2 26.3.1"}, "notes": ["A carrier's mass is the harmonic mean over directions.", "The distance to the next band is the least at one k-point, among the states within 0.1 eV of the edge.", "The masses are averaged over magnetic domains.", "The moments are held in their order, which a real crystal may have lost at 300 K. Another order, even of nearly the same energy, can halve or double a heavy mass.", "Values are capped at 50 mₑ. A heavier mass is only rough, and the interpolation's noise can make it far too light.", "In reality an actinide's 5f bands are much changed by spin–orbit coupling and by correlation, which are left out, so the figures for any edge that is made of them are only a rough guide.", "The remaining notes are on the crystal's structure and ground state.", "Nearly all the compounds of Am from which the hull is built are copies of like elements' compounds, so a missing competing phase is likelier than usual.", "Few compounds of Pa have been made, so a missing competing phase is likelier than usual.", "A partly filled 5f shell has several states in r²SCAN, and a calculation can end in one that is up to 0.1 eV per atom above the lowest, with another gap and another ranking of the magnetic orders. In our tests against measurement, r²SCAN bound trivalent americium too weakly, by about 0.8 eV for each Am atom, and tetravalent by 0.4. So it can make americium divalent where it really isn't.", "The ground state's moments on americium are the spins alone, without the orbital moments that spin–orbit coupling brings. In trivalent americium, the usual kind, the orbital moment cancels the spin, so americium may really have no moment.", "r²SCAN puts the filled 5f levels of americium too high and the empty ones too low, so the real gap may be much wider than r²SCAN's, as it was by 1.5 to 2 eV in our tests of three dioxides.", "r²SCAN can choose the wrong magnetic order, or give one to a crystal that really has none."], "caution": "Some of these results are doubtful; see the notes after them.", "values": {"electron_mass_mₑ": 11, "electron_masses_by_direction_mₑ": {"in the ab plane": 7.6, "along c": "over 50"}, "electron_density_of_states_mass_mₑ": 9.2, "effective_density_of_conduction_states_at_300_K_per_cm3": 7e+20, "distance_to_the_next_conduction_band_of_its_spin_eV": 0.88, "hole_mass_mₑ": 3.3, "hole_masses_by_direction_mₑ": {"in the ab plane": 2.2, "along c": "over 50"}, "hole_density_of_states_mass_mₑ": 4.7, "effective_density_of_valence_states_at_300_K_per_cm3": 2.6e+20, "distance_to_the_next_valence_band_of_its_spin_eV": 0.18}, "structure": {"cell": {"a": 3.875, "c": 30.992}, "sites": [["Pa", "6c", 0, 0, 0.4326], ["Am", "3a", 0, 0, 0], ["O", "3b", 0, 0, 0.5], ["O", "6c", 0, 0, 0.0725], ["O", "6c", 0, 0, 0.222], ["O", "6c", 0, 0, 0.3581]], "relaxed_in": "r²SCAN", "starting_structure": "a guess, made by putting other elements into another crystal's structure, with its cell estimated from like compounds, by learned potentials and a fit to DFT's volumes"}, "ground_state": {"method": "r²SCAN", "program": "dft", "energy_above_hull_meV_per_atom": 21, "magnetic_order": "antiferromagnetic", "kind_of_order_is_decided_in_this_method": false}, "notes_on_the_results": {"notes": ["Electrons: 7.56 mₑ in the ab plane and 510 along c, with a harmonic mean of 11.3. Their density-of-states mass, with all bands and valleys, is 9.21 mₑ. At the edge's own wavevector, the next band of its spin lies 1.10 eV higher. Among the states within 0.1 eV of the edge, that vertical distance falls to about 0.88 eV.", "Holes: 2.17 mₑ in the ab plane and 1600 along c, with a harmonic mean of 3.25. Their density-of-states mass, with all bands and valleys, is 4.71 mₑ. At the edge's own wavevector, the next band of its spin lies 0.29 eV lower. Among the states within 0.1 eV of the edge, that vertical distance falls to about 0.18 eV.", "The gap of these bands, 0.36 eV, is well under HSE06's, 2.19, so their edges may be other states than the real ones, or have other shapes.", "The magnetic cell is twice as large as the crystal's primitive cell. That folds the bands, so the next band can be the same one, brought from another wavevector.", "The remaining notes are on the crystal's structure and ground state.", "The magnetic order is undecided, since the states that were compared may fill their orbitals differently."], "on_the_method": {"known_error": "We have no test on magnets or on bands as narrow as its electrons' and holes', whose masses depend strongly on the functional, and whose real carriers often hop as small polarons."}}, "run_times": {"this_property": ["r²SCAN single point with band energies, 5 runs (20 atoms, 150 k-points, spin-polarised): from 97 s (bands at 255 k-points) to 2.5 min (bands at 275 k-points) on 16 vCPUs (Intel Xeon), summing to 10 min.", "BoltzTraP2, band interpolation and Boltzmann transport (20 atoms, 6 bands, 549 irreducible k-points): 5 s on 4 vCPUs (AMD EPYC).", "Together these used 2.7 vCPU-hours."]}}